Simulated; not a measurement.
{"material": "amorphous SiO₂/largely crystalline HfO₂ with an oxide layer of 50% C and 50% Sr", "family": "dipole layers between amorphous silica and largely crystalline hafnia", "design": {"dopant": "C", "codopant": "Sr", "share": 50}, "added_cations_1e14_per_cm2": {"C": 3.63, "Sr": 3.63}, "method": "Learned potentials made this structure. NEP89 quenched the two films, and PET-MAD relaxed them, and then, with every mass set to 25 u, melted the middle of the stack at 5000 K, held it at 3200 K for 4.5 ps, cooled it to 1400 K in 9 ps and then to 100 K, and relaxed it. r²SCAN at 500 eV (PAW, Γ point, dipole correction) then relaxed it for up to 12 steps, towards 0.12 eV/Å. Atoms tagged 0 stayed where the potentials put them, and those tagged 2 moved as one body. The undoped stacks' and crystalline oxides' values were calculated beforehand in the DFT code, with the same PAW files. A threshold shift is the vacuum step of a blank, which is the same stack with a layer of HfO₂, less this stack's. In trials with C alone, no chain of bonds joined the silica to the hafnia in 12 of 16 cells. The shift of such a cell is that of two separate faces with the oxide between them, and not of a bonded gate stack. About half of the carbon was free CO₂.", "check_against_measurements": "This method missed its check: for six elements, differences between mean shifts were 0.32 V off, where 0.25 was allowed and predicting no change gives 0.44. That supports a large change's direction, and not its size. The other quantities are unchecked. No measured shift was compared for C. Measured with Sr alone, in other stacks: the most negative of five caps of unknown dose (Kirsch et al., Applied Physics Letters, 2008), whose shifts were 0.25 to 0.6 V in size (Sivasubramani et al., VLSI Symposium 2007).", "limits": "There is no silicon channel, gate metal or fixed charge, and the layer was put at the interface by hand. The potentials have no explicit long-range electrostatics. PET-MAD's energies favour large dipoles more than r²SCAN's do, so it probably exaggerates differences between layers. The slab's free faces can set its gap. The melt's height is fixed by an assumed volume for each oxide, which the added thickness mostly repeats.", "note": "This is one small glass. Its step scatters from glass to glass by 0.6 to 1.2 V, depending on the layer, so only the mean of many is a prediction. A state's shares are as the DFT code divides it among the atoms, and another division would give other shares.", "zero_of_the_shifts": "The blank only adds HfO₂ to HfO₂, which should shift nothing, yet its vacuum step lies 0.26 ± 0.05 V from that of the stack with no layer, for an unknown cause. So the zero of these shifts is unsure by about that much, and those from the blank were mostly more negative than the measured ones.", "threshold_shift_of_all_cells_V": {"mean": -0.908, "standard_error": 0.102, "cells": 125, "mean_from_the_stack_with_no_layer": -0.639}, "r2SCAN": {"vacuum_step_hafnia_less_silica_eV": -1.064, "slab_gap_eV": 4.447, "highest_filled_state_shares": {"O": 0.94, "Si": 0.0, "Hf": 0.04, "C": 0.01, "Sr": 0.0}, "lowest_empty_state_shares": {"O": 0.39, "Si": 0.0, "Hf": 0.61, "C": 0.0, "Sr": 0.0}, "threshold_shift_V": -0.638, "largest_force_left_eV_per_angstrom": 0.052, "dopants": {"C": {"effective_coordination_number": 2.88, "oxygen_bond_angstrom": 1.278, "share_of_its_oxygens_on_Si": 0.0, "share_of_its_oxygens_on_Hf": 0.67}, "Sr": {"effective_coordination_number": 5.15, "oxygen_bond_angstrom": 2.526, "share_of_its_oxygens_on_Si": 0.21, "share_of_its_oxygens_on_Hf": 0.63}}, "Si_O_Si_bridges": 46, "oxygens_on_one_Si": 4, "O_O_bonds": 0}, "structure_from_the_learned_potentials": {"cell_angstrom": [10.5, 10.5, 30.0], "elements": "O O O O O Si Si Si Si O Si Si O O O O O O O O Si Si O O Si Si O O O O Si O O Si Si O O Si O O Si Si Si Si O Si O O O O O O Si Si O O O Si O O O O O Si O O O O O Si O O Hf O Hf Hf Hf Hf O O O O O O O O O O O Hf O O O O O O O O O O O O O O Hf Hf Hf O O O O O Hf Hf Hf O O O O O Hf Hf Hf Hf Hf Hf O Hf O Hf Hf O O O O O Hf Hf O O Hf O O O O O O O O O C Sr Sr C O C O O O O Sr Sr C O", "tags": "01101001111001001110010101100011110000111111101110000111000000000011100122111121112121122122212112121221121221212121121212212222112211112122211211111111111111111111", "positions_angstrom": [[1.5, 6.109, 8.803], [0.248, 1.662, 11.776], [9.932, 9.618, 12.103], [9.453, 1.032, 5.476], [0.254, 7.248, 13.123], [4.208, 8.184, 6.481], [9.647, 2.476, 6.271], [0.405, 6.059, 14.291], [0.477, 8.338, 11.934], [3.672, 10.135, 13.788], [5.118, 4.129, 13.085], [3.072, 6.487, 8.67], [7.533, 4.379, 8.172], [0.906, 4.623, 13.591], [8.498, 3.562, 5.858], [2.8, 2.696, 7.795], [4.255, 10.171, 11.256], [10.153, 3.318, 9.739], [4.394, 7.893, 12.43], [9.347, 2.106, 7.834], [7.524, 4.675, 6.586], [8.706, 4.14, 9.441], [7.769, 8.031, 7.915], [1.942, 1.611, 9.895], [6.704, 9.218, 7.945], [0.023, 6.696, 9.166], [1.621, 6.35, 15.369], [3.265, 4.152, 5.711], [8.193, 6.123, 6.202], [9.105, 8.671, 5.675], [0.854, 2.617, 10.586], [2.652, 5.999, 12.325], [9.225, 0.516, 9.972], [7.089, 2.244, 11.463], [9.963, 10.041, 5.988], [0.976, 9.902, 5.468], [5.645, 8.907, 6.76], [2.952, 1.328, 8.66], [6.356, 1.144, 10.55], [1.718, 3.802, 11.238], [4.049, 6.501, 11.672], [3.536, 9.298, 12.431], [9.529, 0.598, 11.574], [2.191, 4.486, 12.611], [9.34, 5.644, 9.588], [2.338, 2.895, 6.239], [8.216, 1.322, 12.252], [3.77, 6.73, 10.109], [5.13, 5.321, 11.938], [3.351, 7.867, 7.834], [0.69, 3.065, 6.106], [9.98, 10.101, 7.61], [4.397, 5.188, 6.349], [5.283, 0.04, 10.091], [5.964, 9.234, 9.41], [4.354, 2.03, 15.734], [5.934, 4.643, 6.146], [2.359, 10.478, 6.083], [3.961, 5.355, 7.917], [3.424, 9.337, 5.661], [2.252, 0.192, 7.715], [2.692, 1.472, 5.488], [4.458, 0.77, 8.924], [8.807, 7.499, 6.808], [10.143, 7.243, 7.671], [4.354, 6.725, 5.734], [0.197, 7.712, 10.436], [7.752, 3.452, 10.584], [6.008, 2.843, 12.513], [9.003, 0.622, 8.391], [7.481, 0.161, 7.962], [1.981, 8.967, 12.02], [3.94, 5.065, 24.103], [5.09, 3.314, 24.528], [2.747, 8.694, 20.372], [10.44, 10.372, 19.094], [3.112, 5.96, 16.692], [2.356, 1.663, 20.292], [10.34, 3.324, 24.532], [3.727, 0.132, 19.965], [6.892, 6.738, 20.806], [3.664, 3.064, 19.642], [2.648, 3.322, 24.479], [1.483, 3.449, 20.901], [5.41, 5.065, 22.714], [9.518, 8.545, 18.8], [2.12, 5.561, 18.319], [5.409, 8.567, 22.712], [10.336, 10.323, 24.527], [7.958, 9.2, 17.372], [7.894, 10.321, 24.477], [7.936, 8.571, 22.52], [5.411, 1.568, 22.709], [9.277, 10.338, 20.771], [2.645, 10.318, 24.474], [9.448, 6.707, 20.754], [9.744, 4.915, 18.841], [2.689, 1.574, 22.519], [6.027, 9.96, 17.211], [2.687, 8.572, 22.515], [1.695, 9.011, 18.507], [5.087, 10.317, 24.524], [5.085, 6.815, 24.527], [4.994, 6.332, 17.087], [8.433, 8.371, 20.553], [1.275, 10.324, 23.001], [5.56, 3.57, 19.245], [7.938, 5.07, 22.522], [10.336, 6.82, 24.528], [6.617, 10.353, 20.91], [7.893, 6.824, 24.478], [6.956, 8.646, 19.158], [6.529, 3.318, 23.002], [7.877, 1.383, 20.302], [1.278, 3.324, 23.004], [8.576, 0.512, 18.493], [7.019, 5.019, 18.788], [7.94, 1.573, 22.521], [8.208, 10.188, 15.412], [7.897, 3.321, 24.479], [5.923, 6.828, 18.773], [3.938, 8.566, 24.1], [9.188, 8.57, 24.105], [8.283, 5.149, 20.455], [6.524, 6.817, 23.003], [9.191, 5.07, 24.106], [2.644, 6.822, 24.47], [3.943, 1.567, 24.103], [4.455, 8.234, 19.429], [2.656, 5.023, 20.208], [6.526, 10.319, 23.002], [0.159, 8.572, 22.715], [6.804, 3.366, 20.889], [1.378, 10.223, 20.842], [1.938, 6.874, 20.78], [5.692, 4.597, 14.462], [9.192, 1.573, 24.106], [5.496, 10.156, 19.166], [0.161, 1.576, 22.716], [2.689, 5.067, 22.517], [1.274, 6.821, 22.999], [4.603, 5.409, 19.764], [2.463, 10.26, 16.801], [0.159, 5.071, 22.713], [3.361, 3.919, 16.273], [3.49, 3.65, 13.181], [10.246, 0.488, 14.828], [5.369, 3.428, 17.138], [9.968, 9.541, 16.531], [9.573, 5.92, 15.15], [2.38, 9.144, 17.328], [10.408, 6.769, 17.386], [2.113, 1.207, 14.856], [9.52, 10.283, 15.531], [9.341, 3.211, 17.43], [4.374, 3.124, 16.368], [9.049, 3.068, 19.693], [7.615, 7.264, 17.181], [1.088, 1.462, 18.837], [2.876, 8.08, 16.876], [5.78, 0.246, 14.952], [7.362, 5.13, 16.008], [9.421, 3.679, 18.548], [6.182, 1.613, 19.107]]}, "structure_after_r2SCAN": {"cell_angstrom": [10.5, 10.5, 30.0], "elements": "O O O O O Si Si Si Si O Si Si O O O O O O O O Si Si O O Si Si O O O O Si O O Si Si O O Si O O Si Si Si Si O Si O O O O O O Si Si O O O Si O O O O O Si O O O O O Si O O Hf O Hf Hf Hf Hf O O O O O O O O O O O Hf O O O O O O O O O O O O O O Hf Hf Hf O O O O O Hf Hf Hf O O O O O Hf Hf Hf Hf Hf Hf O Hf O Hf Hf O O O O O Hf Hf O O Hf O O O O O O O O O C Sr Sr C O C O O O O Sr Sr C O", "tags": "01101001111001001110010101100011110000111111101110000111000000000011100122111121112121122122212112121221121221212121121212212222112211112122211211111111111111111111", "positions_angstrom": [[1.5, 6.109, 8.803], [0.246, 1.7, 11.769], [9.894, 9.656, 12.068], [9.453, 1.032, 5.476], [0.173, 7.256, 12.961], [4.208, 8.184, 6.481], [9.647, 2.476, 6.271], [0.362, 6.138, 14.169], [0.443, 8.396, 11.852], [3.606, 10.255, 13.718], [5.094, 4.178, 13.024], [3.072, 6.487, 8.67], [7.533, 4.379, 8.172], [0.874, 4.67, 13.532], [8.498, 3.562, 5.858], [2.8, 2.696, 7.795], [4.243, 10.174, 11.229], [10.13, 3.328, 9.73], [4.336, 7.932, 12.449], [9.347, 2.106, 7.834], [7.524, 4.675, 6.586], [8.694, 4.163, 9.445], [7.769, 8.031, 7.915], [1.924, 1.614, 9.881], [6.704, 9.218, 7.945], [0.025, 6.708, 9.155], [1.598, 6.553, 15.155], [3.265, 4.152, 5.711], [8.193, 6.123, 6.202], [9.105, 8.671, 5.675], [0.843, 2.634, 10.56], [2.618, 6.04, 12.261], [9.216, 0.557, 9.971], [7.067, 2.273, 11.44], [9.963, 10.041, 5.988], [0.976, 9.902, 5.468], [5.645, 8.907, 6.76], [2.952, 1.328, 8.66], [6.354, 1.146, 10.545], [1.714, 3.825, 11.189], [4.026, 6.554, 11.654], [3.49, 9.348, 12.412], [9.513, 0.649, 11.577], [2.16, 4.534, 12.556], [9.343, 5.659, 9.593], [2.338, 2.895, 6.239], [8.2, 1.38, 12.238], [3.774, 6.783, 10.089], [5.107, 5.367, 11.881], [3.351, 7.867, 7.834], [0.69, 3.065, 6.106], [9.98, 10.101, 7.61], [4.397, 5.188, 6.349], [5.284, 0.036, 10.084], [5.97, 9.232, 9.409], [4.235, 2.287, 15.632], [5.934, 4.643, 6.146], [2.359, 10.478, 6.083], [3.961, 5.355, 7.917], [3.424, 9.337, 5.661], [2.252, 0.192, 7.715], [2.692, 1.472, 5.488], [4.458, 0.77, 8.924], [8.807, 7.499, 6.808], [10.143, 7.243, 7.671], [4.354, 6.725, 5.734], [0.18, 7.798, 10.348], [7.722, 3.492, 10.58], [5.956, 2.855, 12.476], [9.003, 0.622, 8.391], [7.481, 0.161, 7.962], [1.946, 9.013, 11.972], [3.888, 5.445, 23.876], [5.038, 3.694, 24.301], [2.686, 9.068, 20.148], [10.383, 10.728, 18.891], [3.049, 6.249, 16.504], [2.274, 2.036, 20.063], [10.288, 3.704, 24.305], [3.65, 0.502, 19.736], [6.822, 7.113, 20.571], [3.589, 3.433, 19.439], [2.596, 3.702, 24.252], [1.407, 3.82, 20.681], [5.358, 5.445, 22.487], [9.444, 8.919, 18.57], [2.037, 5.898, 18.122], [5.357, 8.947, 22.484], [10.284, 10.703, 24.3], [7.886, 9.547, 17.149], [7.842, 10.701, 24.25], [7.884, 8.951, 22.293], [5.359, 1.948, 22.482], [9.217, 10.713, 20.558], [2.593, 10.698, 24.247], [9.366, 7.077, 20.499], [9.613, 5.274, 18.547], [2.637, 1.954, 22.292], [5.97, 10.338, 16.989], [2.635, 8.952, 22.288], [1.609, 9.34, 18.308], [5.035, 10.697, 24.297], [5.032, 7.195, 24.299], [4.918, 6.679, 16.862], [8.347, 8.748, 20.323], [1.223, 10.704, 22.774], [5.477, 3.93, 19.042], [7.886, 5.45, 22.295], [10.284, 7.2, 24.301], [6.56, 10.707, 20.681], [7.841, 7.204, 24.25], [6.876, 9.018, 18.929], [6.476, 3.698, 22.775], [7.817, 1.746, 20.071], [1.226, 3.704, 22.776], [8.517, 0.87, 18.274], [6.922, 5.384, 18.567], [7.888, 1.953, 22.294], [8.121, 10.478, 15.15], [7.845, 3.701, 24.252], [5.843, 7.199, 18.536], [3.885, 8.946, 23.873], [9.136, 8.95, 23.878], [8.202, 5.517, 20.223], [6.472, 7.197, 22.776], [9.139, 5.45, 23.879], [2.591, 7.202, 24.243], [3.891, 1.947, 23.876], [4.372, 8.607, 19.183], [2.594, 5.389, 20.002], [6.474, 10.699, 22.775], [0.107, 8.952, 22.488], [6.745, 3.749, 20.67], [1.309, 10.599, 20.616], [1.878, 7.248, 20.564], [5.69, 4.65, 14.382], [9.139, 1.953, 23.879], [5.424, 10.535, 18.935], [0.109, 1.956, 22.488], [2.636, 5.447, 22.29], [1.221, 7.201, 22.772], [4.53, 5.78, 19.559], [2.392, 10.569, 16.606], [0.107, 5.451, 22.486], [3.261, 4.215, 16.077], [3.466, 3.697, 13.115], [10.16, 0.73, 14.521], [5.25, 3.748, 16.974], [9.89, 9.82, 16.251], [9.552, 6.051, 15.058], [2.278, 9.451, 17.116], [10.377, 7.138, 17.185], [2.042, 1.437, 14.624], [9.432, 10.546, 15.247], [9.054, 3.576, 17.183], [4.26, 3.412, 16.21], [8.974, 3.436, 19.462], [7.527, 7.618, 16.968], [1.002, 1.834, 18.612], [2.704, 8.364, 16.643], [5.715, 0.604, 14.729], [7.342, 5.376, 15.905], [9.258, 4.042, 18.29], [6.116, 1.977, 18.912]]}, "run_times": ["melt and quench of 2 cells with the learned potential PET-MAD, 64 runs (164 atoms): 3,120 to 6,365 s each on 4 vCPUs (AMD EPYC, Intel Xeon).", "r²SCAN relaxation, 126 runs (164 atoms): 110 to 1,113 s each on 16 vCPUs (AMD EPYC, Intel Xeon).", "HSE06 single point, 4 runs (164 atoms): 417 to 576 s each on 16 vCPUs (AMD EPYC)."]}